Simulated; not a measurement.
{"formula": "Cs2KLuSb2", "space_group": "Ibam", "property": "refractive index and optical absorption", "method": {"name": "r²SCAN+rVV10 by independent particles, moved to HSE06's gap, without excitons, local fields, phonons or spin–orbit coupling", "program": "dft", "known_error": "In our tests on 54 crystals with direct gaps over 1.2 eV, it missed the refractive index measured below the gap by 3% on average, while Abbe numbers were about a quarter too high, and absorption near the edge was often only half the measured."}, "notes": ["If p, d or f levels of Sb form a band edge, spin–orbit coupling mixes them, which can shrink the spread between polarisations.", "The onsets share the error of HSE06's gap. In our tests on 150 semiconductors to which it gave 1 to 4 eV, HSE06 missed the measured gap by 0.3 eV on average, and was up to about 1 eV too narrow in ionic ones.", "The remaining notes are on the crystal's structure and ground state.", "The gap in r²SCAN+rVV10 is typically 20 to 30% too narrow, by our tests."], "caution": "Some of these results are doubtful; see the notes after them.", "values": {"refractive_index_at_long_wavelengths": 2.46, "electronic_permittivity": 6.05, "refractive_index_at_589_nm": 3.01, "refractive_index_at_589_nm_by_polarisation": {"along a": 2.81, "along b": 3.04, "along c": 3.18}, "birefringence_at_long_wavelengths": 0.143, "birefringence_at_589_nm": 0.365, "abbe_number": null, "onset_of_direct_absorption_at_1_per_μm_eV": 1.95, "onset_above_band_gap_eV": 0.03, "onset_of_direct_absorption_at_10_per_μm_eV": 2.49, "direct_absorption_at_589_nm_per_μm": 3.3, "efficiency_of_an_ideal_solar_cell_0.5_μm_thick_by_direct_absorption_percent": 23.1}, "structure": {"cell": {"a": 8.024, "b": 17.225, "c": 7.553}, "sites": [["Cs", "8j", 0.2283, 0.1795, 0], ["K", "4a", 0, 0, 0.25], ["Lu", "4b", 0.5, 0, 0.25], ["Sb", "8j", 0.2002, 0.4034, 0]], "relaxed_in": "r²SCAN+rVV10", "starting_structure": "a guess, made by putting other elements into another crystal's structure, and relaxing or resizing it with learned potentials"}, "ground_state": {"method": "r²SCAN+rVV10", "program": "dft", "energy_above_hull_meV_per_atom": 0, "magnetic_order": "none"}, "notes_on_the_results": {"notes": ["Every transition is moved up by 0.25 eV, which makes the least direct gap 1.92 eV, as in HSE06. That is also its band gap.", "The transition across r²SCAN+rVV10's least direct gap, at Γ, is allowed: its Kane energy 2|p|²/m is 1.58 eV, as a mean over polarisations (0.00 along a, 0.00 along b and 4.7 along c).", "Some polarisation reaches 1 per μm at 1.92 eV, and at 2.32 eV all of them do, a spread of 0.40 eV. By axis, it is first reached at 2.32 eV along a, 2.09 eV along b and 1.92 eV along c.", "Up to 9 eV, the mean ε₂, smoothed by 0.1 eV, has peaks of 7.6 at 2.9 eV and 8.8 at 4.3 eV.", "Light of 589 nm lies above the direct gap, so the index there is the real part of a complex one, which we haven't tested and which can change fast with the wavelength. The mean index rises by 0.5810 from 656 to 486 nm, for an Abbe number of 3.5, which doesn't count, since the crystal absorbs at or near those wavelengths.", "Sunlight (AM1.5G) offers 16.5 mA/cm² above the band gap of 1.92 eV, of which a film 500 nm thick on a mirror, with no reflection at its front, absorbs 15.5. With only the radiative loss of a perfect absorber with that gap, a film's efficiency would be 23.1%."]}, "run_times": {"this_property": ["HSE06 single point with band energies (12 atoms, 16 k-points, bands at 6 k-points): 59 s on 16 vCPUs (Intel Xeon).", "r²SCAN+rVV10 single point with independent-particle optics (12 atoms, 32 k-points, 178 bands, k·p interpolation between the k-points): 2.9 min on 4 vCPUs (Intel Xeon).", "r²SCAN+rVV10 single point with independent-particle optics (12 atoms, 32 k-points, 1 k-point for the optics, 38 empty bands): 99 s on 4 vCPUs (Intel Xeon).", "Together these used 34 vCPU-minutes."]}}